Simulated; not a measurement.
{"formula": "As2Se3", "space_group": "C2/m", "property": "Raman spectrum", "method": {"name": "harmonic modes at Γ, from force constants by displacements in r²SCAN+rVV10, and Born charges and Raman tensors by perturbation theory in r²SCAN, with Placzek's formula for a powder's areas at 532 nm and 300 K, off resonance", "program": "The DFT code, with our own scripts for the modes, their symmetries and their areas", "known_error": "In our tests on 40 insulators, half of 110 measured Raman lines were met within 1.4%, and nine in ten within 7%; the line of largest area was the one that is measured strongest in 8 of 10 crystals (whose spectra we took from memory), and no efficiency was set against a measured one."}, "notes": ["Strongest means of largest area. Widths aren't calculated, and a narrow line may stand taller.", "Only a few kinds of bond are examined in naming a mode's motion, so it may also stretch others.", "The remaining notes are on the crystal's structure and ground state.", "The measured crystal that matches it was made under high pressure, and may be only metastable at normal pressure.", "A real form can lie above another if it is made at high pressure or temperature. DFT can also misrank two forms, as r²SCAN puts rutile above anatase, and hcp Co above bcc."], "caution": "Some of these results are doubtful; see the notes after them.", "structure": {"cell": {"a": 13.679, "b": 3.734, "c": 9.503, "beta": 94.74}, "sites": [["As", "4i", 0.1154, 0, 0.4328], ["As", "4i", 0.2955, 0, 0.8623], ["Se", "4i", 0.1309, 0, 0.9661], ["Se", "4i", 0.2728, 0, 0.3346], ["Se", "4i", 0.4665, 0, 0.7111]], "relaxed_in": "r²SCAN+rVV10", "starting_structure": "a measured one from the Crystallography Open Database"}, "values": {"lines_allowed_by_symmetry": 15, "strongest_line_cm-1": 159, "strongest_line_percent_of_area": 43, "strongest_line_efficiency_1e-9_per_cm_per_sr": 260000, "total_efficiency_1e-9_per_cm_per_sr": 600000, "lines": [{"frequency_cm-1": 47, "symmetry": "Ag", "area_percent_of_strongest": null, "kinetic_energy_and_motion": "Se 62%, As 38%"}, {"frequency_cm-1": 59, "symmetry": "Ag", "area_percent_of_strongest": 4, "kinetic_energy_and_motion": "Se 65%, As 35%"}, {"frequency_cm-1": 59, "symmetry": "Bg", "area_percent_of_strongest": 48, "kinetic_energy_and_motion": "As 56%, Se 44%"}, {"frequency_cm-1": 84, "symmetry": "Ag", "area_percent_of_strongest": 5, "kinetic_energy_and_motion": "Se 54%, As 46%"}, {"frequency_cm-1": 89, "symmetry": "Bg", "area_percent_of_strongest": "<1", "kinetic_energy_and_motion": "Se 75%, As 25%"}, {"frequency_cm-1": 102, "symmetry": "Bg", "area_percent_of_strongest": 18, "kinetic_energy_and_motion": "As 74%, Se 26%; stretches As–Se"}, {"frequency_cm-1": 111, "symmetry": "Ag", "area_percent_of_strongest": 6, "kinetic_energy_and_motion": "As 52%, Se 48%; stretches As–Se"}, {"frequency_cm-1": 132, "symmetry": "Ag", "area_percent_of_strongest": "<1", "kinetic_energy_and_motion": "Se 67%, As 33%"}, {"frequency_cm-1": 148, "symmetry": "Bg", "area_percent_of_strongest": 6, "kinetic_energy_and_motion": "Se 99%"}, {"frequency_cm-1": 156, "symmetry": "Ag", "area_percent_of_strongest": 14, "kinetic_energy_and_motion": "Se 93%"}, {"frequency_cm-1": 159, "symmetry": "Bg", "area_percent_of_strongest": 100, "kinetic_energy_and_motion": "Se 56%, As 44%; stretches As–Se"}, {"frequency_cm-1": 175, "symmetry": "Ag", "area_percent_of_strongest": 5, "kinetic_energy_and_motion": "Se 89%"}, {"frequency_cm-1": 224, "symmetry": "Ag", "area_percent_of_strongest": 18, "kinetic_energy_and_motion": "As 54%, Se 46%; stretches As–Se"}, {"frequency_cm-1": 233, "symmetry": "Ag", "area_percent_of_strongest": 5, "kinetic_energy_and_motion": "As 64%, Se 36%; stretches As–Se"}, {"frequency_cm-1": 250, "symmetry": "Ag", "area_percent_of_strongest": 2, "kinetic_energy_and_motion": "As 60%, Se 40%; stretches As–Se"}], "optical_modes_by_where_symmetry_allows_them": {"Raman": "10Ag + 5Bg", "infrared": "4Au + 8Bu"}, "mean_electronic_permittivity": 17.48}, "measured": ["Measured on As2Se3 (phase not stated): electronic permittivity 10.5 (along a, 300 K)."], "ground_state": {"method": "r²SCAN+rVV10", "program": "dft", "energy_above_hull_meV_per_atom": 14, "magnetic_order": "none"}, "notes_on_the_results": {"notes": ["Its lines under 50 cm⁻¹ aren't counted among the strongest, in the shares or in the efficiencies. They lie close to the laser's own line, and their areas go nearly as the inverse square of an unsure frequency. As calculated, and in percent of the strongest line above 50 cm⁻¹, the area is 23 at 47 cm⁻¹.", "In the vibration at 159 cm⁻¹, with the largest move of an atom taken as 0.1 Å, the first-order changes of length include −0.14 to +0.14 Å for As–Se (2.42 to 2.84 Å long, and changing most at 2.52).", "With a least direct gap of only 0.80 eV in r²SCAN+rVV10, the Raman strengths are rough, and in our test a gap of 1.2 eV gave ZnO the wrong strongest line. They grow fast as a gap narrows, so any error in the gap shows in them, and a laser of 2.33 eV that is near the real gap, or above it, gives other strengths, by resonance.", "A separate calculation of its harmonic spectrum, by frozen waves, found no imaginary mode at its own wavevectors.", "The remaining notes are on the crystal's structure and ground state.", "The crystal lies 14 meV per atom above another structure of this formula, a measured one (COD 9011471) in space group P2_1/c, whose strongest bonds, judged by their lengths, form layers.", "At its size, the gap in r²SCAN+rVV10 is typically 20 to 40% too narrow, by our tests, and can be under half the real one."]}, "run_times": {"this_property": ["r²SCAN+rVV10 finite-difference Γ-point phonons with their ground state (10 atoms, 108 k-points): 2.0 min on 16 vCPUs (Intel Xeon).", "r²SCAN DFPT permittivity and Born charges with their ground state (10 atoms, 108 k-points, 450-point k-mesh for the density and further k-points of its own for the field's response): 2.3 min on 16 vCPUs (AMD EPYC).", "r²SCAN DFPT Raman tensors and χ⁽²⁾ with their ground state (10 atoms, 108 k-points, 605-point k-mesh for the density and further k-points of its own for the field's response): 20 min on 16 vCPUs (AMD EPYC).", "Together these used 6.4 vCPU-hours."]}}